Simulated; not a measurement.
{"formula": "K6TeCl4", "space_group": "Cmcm", "property": "electric field gradients and quadrupole couplings", "method": {"name": "r²SCAN+rVV10", "program": "dft", "known_error": "In our tests on 74 crystals, 83 quadrupole couplings of various elements lay typically 10% from the measured ones, and within 25% four times in five, though small ones can be far off."}, "notes": ["The gradients are for atoms at rest. Vzz is the tensor's principal value of largest size. A coupling is the size of eQVzz/h, for the isotope's tabulated quadrupole moment Q (Stone, IAEA, INDC(NDS)-0833, 2021). A site's number counts its element's sites in the structure's order.", "Spin–orbit coupling is left out, which can move the gradients at and beside Te. In our tests it moved some heavy elements' by next to nothing, and Bi's in Bi₂Se₃ by over half.", "The remaining notes are on the crystal's structure and ground state.", "The gap in r²SCAN+rVV10 is typically 20 to 30% too narrow, by our tests."], "caution": "Some of these results are doubtful; see the notes after them.", "structure": {"cell": {"a": 4.655, "b": 14.172, "c": 22.413}, "sites": [["K", "4a", 0, 0, 0], ["K", "4c", 0, 0.1715, 0.25], ["K", "8f", 0, 0.2657, 0.5889], ["K", "8f", 0, 0.4529, 0.1606], ["Te", "4c", 0, 0.8412, 0.25], ["Cl", "8f", 0, 0.0939, 0.1234], ["Cl", "8f", 0, 0.3618, 0.0377]], "relaxed_in": "r²SCAN+rVV10", "starting_structure": "a calculated one from the Alexandria database"}, "values": {"sites": {"K1": {"Vzz_1e21_V_per_m2": 0.88, "asymmetry": 0.51, "isotope": "39K", "quadrupole_coupling_size_MHz": 1.28, "highest_NQR_line_MHz": 0.666}, "K2": {"Vzz_1e21_V_per_m2": -0.83, "asymmetry": 0.95, "isotope": "39K", "quadrupole_coupling_size_MHz": 1.21, "highest_NQR_line_MHz": 0.688}, "K3": {"Vzz_1e21_V_per_m2": -0.67, "asymmetry": 0.87, "isotope": "39K", "quadrupole_coupling_size_MHz": 0.972, "highest_NQR_line_MHz": 0.544}, "K4": {"Vzz_1e21_V_per_m2": 2.31, "asymmetry": 0.08, "isotope": "39K", "quadrupole_coupling_size_MHz": 3.36, "highest_NQR_line_MHz": 1.68}, "Te": {"Vzz_1e21_V_per_m2": -13.6, "asymmetry": 0.03}, "Cl1": {"Vzz_1e21_V_per_m2": 1.13, "asymmetry": 0.54, "Vzz_axis": "along a", "isotope": "35Cl", "quadrupole_coupling_size_MHz": 2.23, "highest_NQR_line_MHz": 1.17}, "Cl2": {"Vzz_1e21_V_per_m2": 0.71, "asymmetry": 0.94, "Vzz_axis": "along a", "isotope": "35Cl", "quadrupole_coupling_size_MHz": 1.41, "highest_NQR_line_MHz": 0.799}}}, "ground_state": {"method": "r²SCAN+rVV10", "program": "dft", "energy_above_hull_meV_per_atom": 37, "magnetic_order": "none"}, "notes_on_the_results": {"notes": ["By Löwdin's projections, Cl1's p orbital along the axis of Vzz holds 1.93 electrons, and the two across it 1.94 each on average; Cl2's p orbital along the axis of Vzz holds 1.93 electrons, and the two across it 1.94 each on average. These counts move charge from anions to cations, so they compare only between sites with like neighbours, and to about 0.03 electron. In our tests an imbalance of under 0.2 electron followed the gradient poorly.", "Where the asymmetry is near 1, Vzz's sign and axis say little."]}, "run_times": {"this_property": ["r²SCAN+rVV10 single point with electric field gradients (22 atoms, 54 k-points): 24 s on 16 vCPUs (Intel Xeon).", "r²SCAN+rVV10 single point (22 atoms, 54 k-points): 30 s on 16 vCPUs (Intel Xeon).", "Together these used 14 vCPU-minutes."]}}